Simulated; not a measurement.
{"formula": "MgIr3B", "space_group": "R-3m", "property": "optical response and colour of a metal", "method": {"name": "r²SCAN", "program": "dft", "known_error": "In our tests on 21 metals, its reflectance near 633 nm missed the measured one by 4 percentage points in the median, but by 19 to 28 in copper, TiN and AuAl₂, and in an earlier test by 38 in VN."}, "notes": ["The spectrum is that of independent particles, without local fields or spin–orbit coupling. The free electrons' damping isn't calculated, but taken as 0.1 eV. The transitions between bands are smeared by 0.1 eV, and their lifetimes, which would smooth peaks and dips, are left out.", "A reflectance is a flat surface's at normal incidence, and the colour is that of its mirror reflection in daylight. They and ε are means over polarisations. The film is free-standing and has that mean ε, and the sunlight is AM1.5G. The sphere is far smaller than the wavelength, and a value for a range is a mean over photon energy. The dip is the lowest clear local minimum from 390 to 750 nm, and its place is only rough.", "The lowest plasmon is taken as the first energy at which ε₁ rises through zero with an ε₂ under 2, or under 5 if that zero is sharp. The strongest peak of energy loss can lie far higher. Over 8 eV ε₁ often grazes zero, so the plasmon can be many eV wide, and another zero could have counted. Its energy hasn't been tested against measurement."], "structure": {"cell": {"a": 5.558, "c": 15.454}, "sites": [["Mg", "6c", 0, 0, 0.1017], ["Ir", "18h", 0.1626, 0.8374, 0.4238], ["B", "6c", 0, 0, 0.3293]], "relaxed_in": "r²SCAN", "starting_structure": "a calculated one from the Alexandria database"}, "values": {"unscreened_plasma_energy_of_free_electrons_eV": 3.86, "least_unscreened_plasma_energy_over_polarisations_eV": 3.51, "polarisation_of_plasmon_and_onset": "across c", "lowest_plasmon_eV": 23.81, "interband_onset_eV": null, "reflectance_percent": {"450 nm": 52, "550 nm": 50, "633 nm": 59, "650 nm": 61}, "permittivity_at_633_nm": {"ε1": -5.4, "ε2": 20}, "dip_in_reflectance": {"wavelength_nm": 540, "reflectance_percent": 50}, "interband_ε2": {"0.5 eV": 33, "0.75 eV": 44, "1 eV": 47, "1.25 eV": 48, "1.5 eV": 34, "2 eV": 18, "3 eV": 16, "5 eV": 7.3}, "plasmonic_quality_−ε1/ε2_at_633_nm": 0.28, "colour_CIELAB": {"L*": 77, "a*": 5, "b*": 0, "C*": 5}, "sunlight_absorbed_by_an_opaque_piece_percent": 40, "daylight_through_a_10_nm_film_percent": 26, "width_of_hyperbolic_range_eV": 0.0, "absorption_of_a_small_sphere_in_water_um2_per_um3": {"400 to 700 nm": 14, "700 to 1350 nm": 3.8}, "mean_interband_ε2_from_800_to_2500_nm": 43}, "ground_state": {"method": "r²SCAN", "program": "dft", "energy_above_hull_meV_per_atom": 62, "magnetic_order": "none"}, "notes_on_the_results": {"notes": ["The free electrons' plasma energy is 3.86 eV (4.0 across c and 3.5 along c). The plasmon is given for light polarised across c, where the crystal conducts best. That polarisation's ε₁ first rises through zero at 0.60 eV, but with an ε₂ of 41 that is too damped to count as a plasmon. The lowest zero that is sharp, or has little loss, is the plasmon at 23.81 eV.", "Up to 8 eV, the mean ε₂ of the transitions between bands has a local peak of 52 at 1.1 eV. For light polarised across c, the ε₂ of the transitions between bands is already over 1 at 0.3 eV, the lowest energy that is looked at, so no onset is given. A clear window, in which it stays under 1 just above the plasmon, is looked for only where the plasmon lies under 5 eV.", "At 633 nm, depending on the polarisation, it reflects 58% across c and 62% along c, a contrast of 4 points.", "The absorption of a small sphere of it in water has no strong, clear peak between 0.5 and 5 eV, but rises to 59 μm² per μm³ by 5 eV. The sphere's plasmon needs ε₁ near −3.5 and a small ε₂.", "From 5.59 eV to 7.05 eV, ε₁ is negative for one polarisation and positive for another, and that is the widest of several such stretches. But to count as hyperbolic it has to be larger in size than ε₂ in both, and no such range is 0.05 eV wide. Within that stretch it comes nearest at 6.64 eV, where ε is −0.68 + 5.9i across c and 2.3 + 7.2i along c."]}, "run_times": {"this_property": ["r²SCAN single point with independent-particle optics (10 atoms, 448 k-points, 139 bands, k·p interpolation between the k-points): 3.7 min on 4 vCPUs (Intel Xeon)."]}}